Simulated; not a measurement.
{"formula": "Tl2Ba2CuO6", "space_group": "Cmce", "property": "orbital make-up of the electronic states", "method": {"name": "r²SCAN+U (U = 3 eV on Cu), with Löwdin's projections of the states", "program": "our DFT code", "known_error": "In our tests on eleven compounds of Cr to Ni, VASP's U, which acts on other orbitals than our DFT code's, gave the d states 1 to 9 points more of the valence edge, in one made the lowest empty state another band's, and moved the d states' centre up by up to 0.4 eV and the anion's p down by up to 0.6 in the five where those were compared, while another choice of orbitals often changes a share by 10 to 60% of itself."}, "notes": ["Our DFT code projects the states on free atoms' orbitals, made orthogonal by Löwdin's method, and our own script averages over energy, so counts and shares are approximate.", "A shell's centre is the mean energy of the middle 80% of its filled states, over all its element's atoms, and its marks are the means around their 10% and 90% points. Its count includes its share of the bonds, so a formally empty shell has one too.", "What a shell has below the lowest energy that is counted, as in the 2s bands of N, O and F, is left out, so its count can be short.", "Energies are from the valence-band top, and states are counted down to −12 eV, or −17 for Tl 6s and Ba 5p. A shell may have gaps between its marks, so its centre is a mean and needn't be a level. Weight in a distant band can pull a mark far out, and the centre too.", "The U lowers the filled states of the shell that it acts on and raises the empty ones, so these figures depend on its size.", "The shares of the highest filled and the lowest empty state are means over any states that are degenerate with them. Those within 0.3 eV can differ, since a flatter band nearby can outweigh that state.", "The rest of the states lies in shells that aren't named, such as most elements' outer s, or in no orbital, as between the atoms. Most metals' empty p shells aren't projected on, so their neighbours' counts and shares take in part of that weight.", "The empty d shell of Ba is projected on for the shares, and not for the counts.", "The d shell of Ba is wide enough to take in part of the neighbours' states, so its weight in the filled states can be too high.", "These states are calculated without spin–orbit coupling, which would split Ba 5p and Tl 6p.", "The remaining notes are on the crystal's structure and ground state.", "In our tests on ten oxides and oxychlorides of divalent Cu, the gap in r²SCAN with a U missed measured ones by 0.4 eV on average, and was from 1.0 too narrow to 0.4 too wide.", "r²SCAN+U can choose the wrong magnetic order, or give one to a crystal that really has none.", "Where Cu is beyond divalent, the gap and the moments can be false: r²SCAN with a U gave both to LaCuO₃, whose films are paramagnetic metals (Wang et al., arXiv:2504.07369, 2025)."], "caution": "The crystal's structure or ground state is in some doubt; see the notes after the results.", "structure": {"cell": {"a": 5.471, "b": 23.543, "c": 5.518}, "sites": [["Tl", "8f", 0, 0.2021, 0.0134], ["Ba", "8f", 0, 0.0802, 0.5008], ["Cu", "4a", 0, 0, 0], ["O", "8e", 0.25, 0, 0.25], ["O", "8f", 0, 0.1176, 0.0018], ["O", "8f", 0, 0.212, 0.46]], "relaxed_in": "r²SCAN+U (U = 3 eV on Cu)", "starting_structure": "a measured one from the Crystallography Open Database"}, "values": {"filled_shells": {"Tl 6s": {"electrons_per_atom": 1.0, "centre_eV": -6.81, "lower_mark_eV": -7.3, "upper_mark_eV": -5.1}, "Tl 6p": {"electrons_per_atom": 0.7, "centre_eV": -4.34, "lower_mark_eV": -6.4, "upper_mark_eV": -3.1}, "Ba 5p": {"electrons_per_atom": 5.9, "centre_eV": -11.5, "lower_mark_eV": -12.1, "upper_mark_eV": -10.4}, "Cu 3d": {"electrons_per_atom": 9.2, "centre_eV": -3.96, "lower_mark_eV": -5.5, "upper_mark_eV": -1.7}, "O 2p": {"electrons_per_atom": 5.0, "centre_eV": -3.15, "lower_mark_eV": -5.7, "upper_mark_eV": -1.3}}, "shares_within_0.3_eV_of_the_valence_band_top_percent": {"O 2p": 76, "Cu 3d": 19, "the rest": 4}, "shares_within_0.3_eV_of_the_conduction_band_bottom_percent": {"O 2p": 54, "Tl 6s": 16, "Tl 6p": 6, "Cu 3d": 1, "the rest": 22}, "shares_of_the_highest_filled_state_percent": {"O 2p": 78, "Cu 3d": 18, "the rest": 3}, "shares_of_the_lowest_empty_state_percent": {"O 2p": 48, "Tl 6s": 19, "Cu 3d": 3, "Tl 6p": 1, "the rest": 29}}, "ground_state": {"method": "r²SCAN+U", "program": "our DFT code", "energy_above_hull_meV_per_atom": 0, "magnetic_order": "antiferromagnetic"}, "notes_on_the_results": {"notes": ["The highest energy at which Ba 5p holds most of the states is −11.04 eV, and the next band begins 3.85 eV above that.", "The remaining notes are on the crystal's structure and ground state.", "The electrons with a U may settle in several states, and this is the lowest that a search found in this cell."]}, "run_times": {"this_property": ["Our DFT code, r²SCAN+U single point with density of states, 2 runs (22 atoms, 6×6×6 k-mesh, 1,210-point k-mesh for the density of states, spin-polarised): 4.8 to 5.8 min each on 16 vCPUs (AMD EPYC).", "Of these, the runs added for the analysis of the shells (methods run: r²SCAN+U) used 78 vCPU-minutes.", "Of these, the runs added for the analysis of the band edges (methods run: r²SCAN+U) used 92 vCPU-minutes.", "A calculation may also rest on runs that weren't added for it."]}}